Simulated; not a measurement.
{"formula": "(AsCl3)3(Cl2)", "space_group": "Cm", "property": "effective masses", "method": {"name": "r²SCAN+rVV10 without spin–orbit coupling or phonons, as the bare bands' conductivity masses, averaged over each edge's carriers at 300 K", "program": "The DFT code and BoltzTraP2 26.3.1"}, "notes": ["A carrier's mass is the harmonic mean over directions.", "The distance to the next band is the least at one k-point, among the states within 0.1 eV of the edge.", "A density-of-states mass gives the effective density of states at 300 K, and can lie under the conductivity mass where a band isn't parabolic.", "Values are capped at 50 mₑ. A heavier mass is only rough, and the interpolation's noise can make it far too light.", "Coordinates of k are in the reciprocal axes of the conventional cell.", "The remaining notes are on the crystal's structure and ground state.", "In a crystal of molecules, the gap in r²SCAN+rVV10 was typically 35 to 45% narrower than by G₀W₀ in our tests."], "caution": "The crystal's structure or ground state is in some doubt; see the notes after the results.", "values": {"electron_mass_mₑ": "over 50", "electron_masses_by_direction_mₑ": {"along b": "over 50", "at 6° from a": "over 50", "at 6° from the normal to the ab plane": "over 50"}, "electron_density_of_states_mass_mₑ": 24, "effective_density_of_conduction_states_at_300_K_per_cm3": 3e+21, "conduction_bottom_at": "near k = (0, 0.44, 0)", "distance_to_the_next_conduction_band_eV": 1.3, "hole_mass_mₑ": 3.9, "hole_masses_by_direction_mₑ": {"along a": 2.1, "along b": 4.1, "normal to the ab plane": 33}, "hole_density_of_states_mass_mₑ": 5.4, "effective_density_of_valence_states_at_300_K_per_cm3": 3.1e+20, "valence_top_at": "near k = (1.01, 0.02, −0.28)", "distance_to_the_next_valence_band_eV": 0.2}, "structure": {"cell": {"a": 13.854, "b": 10.42, "c": 6.446, "beta": 108.19}, "sites": [["As", "2a", 0, 0, 0], ["As", "2a", 0.2738, 0, 0.8451], ["As", "2a", 0.5531, 0, 0.2873], ["Cl", "2a", 0.1761, 0, 0.5021], ["Cl", "2a", 0.4044, 0, 0.3456], ["Cl", "2a", 0.8967, 0, 0.6688], ["Cl", "4b", 0.0967, 0.1619, 0.9685], ["Cl", "4b", 0.1215, 0.341, 0.5018], ["Cl", "4b", 0.2771, 0.4042, 0.1074], ["Cl", "4b", 0.3731, 0.1606, 0.8231]], "relaxed_in": "r²SCAN+rVV10", "starting_structure": "a calculated one from the Open Quantum Materials Database"}, "ground_state": {"method": "r²SCAN+rVV10", "program": "dft", "energy_above_hull_meV_per_atom": 46, "magnetic_order": "none"}, "notes_on_the_results": {"notes": ["Electrons, whose edge lies at a point near k = (0, 0.44, 0): 170 mₑ along b, 560 at 6° from a and 840 at 6° from the normal to the ab plane, with a harmonic mean of 330. Their density-of-states mass, with all bands and valleys, is 24.4 mₑ. At the edge's own wavevector, the next band lies 1.50 eV higher. Among the states within 0.1 eV of the edge, that vertical distance falls to about 1.30 eV.", "The remaining notes are on the crystal's structure and ground state.", "The crystal's relaxation moved far from the starting structure.", "Started from a learned potential's guess instead, DFT relaxes the crystal into another form, with space group Cm and 30.24 Å³ per atom, which is 7 meV per atom lower.", "Another structure of this formula, one from OQMD in space group Cm too but with its atoms arranged differently, lies 7 meV per atom below the crystal."], "on_the_method": {"known_error": "We have no test on crystals of molecules or on bands as narrow as its electrons' and holes', whose masses depend strongly on the functional, and whose real carriers often hop as small polarons."}}, "run_times": {"this_property": ["r²SCAN+rVV10 single point with band energies, 4 runs (14 atoms, 30 k-points): from 10 s (bands at 44 k-points) to 6.3 min (bands at 320 k-points) on 16 vCPUs (Intel Xeon), summing to 8.0 min.", "r²SCAN+rVV10 single point with band energies (14 atoms, 30 k-points, bands at 2 k-points): 21 s on 4 vCPUs (Intel Xeon).", "BoltzTraP2, band interpolation and Boltzmann transport (14 atoms, 5 bands, 224 irreducible k-points): 3 s on 4 vCPUs (Intel Xeon).", "Together these used 2.2 vCPU-hours."]}}